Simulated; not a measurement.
{"formula": "Ag7SeF5", "space_group": "Cmcm", "property": "Bader charges", "method": {"name": "r²SCAN, with Bader's analysis of the density", "program": "our DFT code", "known_error": "In our tests on over 100 crystals, our DFT code's and VASP's mean charges of an element differed by 0.01 e in the median, and by about 0.3 e at most, in perchlorates, where our DFT code's match a calculation with all the electrons."}, "notes": ["Sites are numbered by element in the order of the structure's list, and are given only where an element's atoms differ by 0.05 e or more.", "A Bader charge is not an oxidation state: in a salt it's usually smaller, and in an alloy it also counts how the atoms share the space.", "Our own script averages the atoms' charges, and gives any maximum of the density on a bond between two like atoms of a non-metal or metalloid to those atoms.", "Electrons between the atoms, as in an electride, count as an atom's unless the density has a maximum there.", "The remaining notes are on the crystal's structure and ground state.", "r²SCAN puts Cu's and Ag's filled d levels too high, so such a compound's gap is typically 1 to 2 eV too narrow, and can close."], "values": {"mean_charges_e": {"Ag": 0.61, "Se": -0.53, "F": -0.75}, "charges_of_unlike_sites_e": {"Ag1": 0.44, "Ag2": 0.67, "Ag3": 0.51, "Ag4": 0.73}, "mean_basin_volumes_Å3": {"Ag": 17.0, "Se": 21.4, "F": 11.6}}, "structure": {"cell": {"a": 4.017, "b": 9.262, "c": 21.33}, "sites": [["Ag", "4c", 0, 0.4375, 0.25], ["Ag", "8f", 0, 0.0677, 0.1144], ["Ag", "8f", 0, 0.2267, 0.6811], ["Ag", "8f", 0, 0.3497, 0.0291], ["Se", "4c", 0, 0.133, 0.25], ["F", "4a", 0, 0, 0], ["F", "8f", 0, 0.3002, 0.5768], ["F", "8f", 0, 0.4075, 0.134]], "relaxed_in": "r²SCAN", "starting_structure": "a calculated one from the Alexandria database"}, "ground_state": {"method": "r²SCAN", "program": "our DFT code", "energy_above_hull_meV_per_atom": 23, "magnetic_order": "none"}, "notes_on_the_results": {"notes": ["The remaining notes are on the crystal's structure and ground state.", "The crystal's relaxation began in space group Cmc2_1 with 26 atoms in the primitive cell, and ended within 0.03 Å of the higher symmetry of space group Cmcm."]}, "run_times": {"this_property": ["Our DFT code, r²SCAN single point with Bader charges (26 atoms, 96 k-points): 42 s on 16 vCPUs (Intel Xeon)."]}}